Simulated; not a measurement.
{"formula": "W3MoS8", "space_group": "P-6m2", "property": "vacancy", "of": {"defect": "S vacancy", "site": ["S", "2h", "1/3", "2/3", 0.4376], "charge": 0}, "method": {"name": "r²SCAN+rVV10 supercell, relaxed in a fixed cell", "program": "dft", "known_error": "In 25 pure metals the vacancy's energy was 0.3 eV from the measured one on average and up to 1.1 eV off, and five vacancies other than O's in compounds with a gap were 0.2 to 1.1 eV too low; no alloy or metallic compound was checked, and of magnetic compounds only two oxides, whose O vacancies were 0.3 and 0.9 eV too high."}, "notes": ["It is in a supercell of 108 atoms that repeats every 9.5 Å.", "In the compound the chemical potential of S is at most its element's, and wherever it is lower, the vacancy costs less by as much.", "Only the neutral defect was calculated, though in a crystal with a gap a charged one may cost less.", "An element's sites are numbered in the order in which the structure lists them.", "The values leave out spin–orbit coupling."], "caution": "The crystal's structure or ground state is in some doubt; see the notes after the results.", "values": {"formation_energy_with_its_atom_put_in_its_element_eV": 3.1, "the_same_with_no_atom_moved_eV": 3.26, "element_as": "orthorhombic S₈ (space group Fddd)", "change_of_net_moment_muB": 0.0}, "structure": {"cell": {"a": 3.171, "c": 24.954}, "sites": [["W", "1a", 0, 0, 0], ["W", "2h", "1/3", "2/3", 0.2503], ["Mo", "1b", 0, 0, 0.5], ["S", "2g", 0, 0, 0.1877], ["S", "2g", 0, 0, 0.3129], ["S", "2h", "1/3", "2/3", 0.0626], ["S", "2h", "1/3", "2/3", 0.4376]], "relaxed_in": "r²SCAN+rVV10", "starting_structure": "an ordered model of a disordered alloy, made by putting other elements into a structure from the Materials Project or the Crystallography Open Database and relaxing it with the learned potential PET-OMat"}, "ground_state": {"method": "r²SCAN+rVV10", "program": "dft", "energy_above_hull_meV_per_atom": 0, "magnetic_order": "none"}, "notes_on_the_results": {"notes": ["Of the sites that DFT relaxed, the cheapest is S4.", "Relaxing moves the nearest atoms: 3 Mo by 0.02 Å inwards on average.", "The crystal's gap in r²SCAN+rVV10 is 0.95 eV, and the vacancy leaves 4.0 empty states in it, about 0.5 eV above the valence band. Its filled levels lie in the valence band or near it, so any electrons that it frees lie that low, which doesn't rule out a deep donor.", "A learned potential (PET-OMat) gave DFT its first guesses, and found no other low minimum by pushing the atoms around this vacancy. Also relaxed: S1, 0.18 eV higher (its largest move is W's 0.07 Å); S2, 0.18 eV higher (its largest move is W's 0.07 Å); S3, 0.18 eV higher (its largest move is W's 0.07 Å).", "The remaining notes are on the crystal's structure and ground state.", "At its size, the gap in r²SCAN+rVV10 is typically 20 to 40% too narrow, by our tests, and can be under half the real one."]}, "run_times": {"this_property": ["The learned potential PET-OMat, relaxations of a supercell with a vacancy (107 atoms, 4 defect positions): 86 s on 16 vCPUs (AMD EPYC).", "r²SCAN+rVV10 relaxation in a fixed cell, 5 runs (9 k-points): from 54 s to 74 s (both of those: 107 atoms, 6 steps) on 16 vCPUs (AMD EPYC), summing to 5.4 min.", "r²SCAN+rVV10 single point, 13 runs (107 atoms): from 37 s (9 k-points) to 3.1 min (9 k-points, spin-polarised) on 16 vCPUs, summing to 15 min.", "r²SCAN+rVV10 single point, 2 runs (12 atoms): 9 s (81 k-points) and 14 s (288 k-points) on 4 vCPUs (AMD EPYC).", "Together these used 6.0 vCPU-hours.", "Its runs, timed or not, include those on the perfect crystal, but not any shared ones behind its element's energy."]}}